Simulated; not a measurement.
{"formula": "SrAg2SiF8", "space_group": "P2/m", "property": "band gap under pressure", "method": {"name": "r²SCAN, from cells of slightly less and more volume with the shape and atoms relaxed, at 0 K", "program": "dft", "known_error": "In our tests of r²SCAN on nine mostly stiff crystals without moments, the gap's dE/d ln V was on average 1.0 eV from the measured one and its dE/dP 7 meV per GPa, though a soft crystal's error per GPa can be many times that."}, "notes": ["The remaining notes are on the crystal's structure and ground state.", "r²SCAN puts Cu's and Ag's filled d levels too high, so such a compound's gap is typically 1 to 2 eV too narrow, and can close."], "caution": "Some of these results are doubtful; see the notes after them.", "values": {"gap_slope_with_pressure_meV_per_GPa": 11.4, "gap_slope_with_log_volume_eV": -0.49, "least_direct_gap_slope_with_log_volume_eV": -0.49, "hydrostatic_bulk_modulus_GPa": 43.3}, "structure": {"cell": {"a": 4.364, "b": 7.034, "c": 5.58, "beta": 95.2}, "sites": [["Ag", "2i", 0, 0.2665, 0], ["Sr", "1g", 0.5, 0, 0.5], ["Si", "1h", 0.5, 0.5, 0.5], ["F", "2m", 0.0046, 0, 0.2576], ["F", "2n", 0.1741, 0.5, 0.3167], ["F", "4o", 0.3669, 0.3245, 0.6744]], "relaxed_in": "r²SCAN", "starting_structure": "a calculated one from the Alexandria database"}, "ground_state": {"method": "r²SCAN", "program": "dft", "energy_above_hull_meV_per_atom": 80, "band_gap_eV": 2.54, "magnetic_order": "none"}, "notes_on_the_results": {"notes": ["With 2% less and more volume (steps of 0.02 in ln V), and the shape and atoms relaxed, the pressure changes by +0.91 and −0.82 GPa, which is a bulk modulus of 43.3 GPa. Each 1% of volume changes a by 0.44%, b by 0.05% and c by 0.44%, and the angles too.", "The r²SCAN gap changes by +12 meV when squeezed and by −8 meV when stretched, so dE/d ln V is −0.49 eV and dE/dP is 11.4 meV per GPa.", "The gap stays direct, so the least direct gap has nearly the same slope.", "A slope of under 1 eV in the volume is within the method's error, so even its sign is unsure."]}, "run_times": {"this_property": ["r²SCAN relaxation in a fixed cell, 9 runs (12 atoms, 216 k-points): from 10 s (2 steps) to 28 s (5 steps) on 16 vCPUs (AMD EPYC), summing to 2.3 min.", "r²SCAN single point with band energies, 3 runs (12 atoms, bands at 75 k-points): from 13 s (60 k-points) to 15 s (48 k-points) on 4 vCPUs (AMD EPYC), summing to 41 s.", "Together these used 39 vCPU-minutes."]}}